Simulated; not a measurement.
{"formula": "MgV2O6", "space_group": "Amm2", "property": "surface energy and band edges", "of": {"face": "(1 1 3)", "terminations": ["O, with O at 0.41 Å and O at 0.58 Å beneath it as cut", "O, with O at 0.36 Å and O at 0.45 Å beneath it as cut"]}, "method": {"name": "r²SCAN on a slab", "program": "dft"}, "notes": ["The cut breaks 3.6 Mg–O (1.97 to 2.03 Å) and 3.6 V–O (1.84 to 1.88 Å) bonds per nm², for the two new faces together.", "The slab's two sides differ, so its energy and stress are their means, and any pair of numbers is in the order of the terminations.", "The slab is bare and stoichiometric. A learned potential (PET-OMat) chose its cut.", "The remaining notes are on the crystal's structure and ground state.", "In our tests on thirteen oxides of pentavalent V, the gap in r²SCAN was from 13% narrower than the measured one to 30% wider, and more often wider."], "caution": "Some of these results are doubtful; see the notes after them.", "structure": {"cell": {"a": 5.134, "b": 5.42, "c": 9.587}, "sites": [["Mg", "2a", 0, 0, 0], ["V", "2a", 0, 0, 0.3756], ["V", "2b", 0.5, 0, 0.4986], ["O", "2a", 0, 0, 0.205], ["O", "2b", 0.5, 0, 0.6624], ["O", "8f", 0.2426, 0.2228, 0.44]], "relaxed_in": "r²SCAN", "starting_structure": "a calculated one from the Materials Project", "slab": {"atoms": 72, "thickness_A": 19.4, "surface_cell": {"a": 7.47, "b": 7.53, "gamma": 78.0}}}, "values": {"mean_surface_energy_J_per_m2": null, "ionisation_energy_eV": null, "electron_affinity_eV": null}, "ground_state": {"method": "r²SCAN", "program": "dft", "energy_above_hull_meV_per_atom": 81, "magnetic_order": "none"}, "notes_on_the_results": {"notes": ["As cut, the slab has an electric field inside, from a polar cut or from charge that passes between its sides, and it wasn't relaxed. Another termination of this face needn't have one. Such a field tilts a slab's levels, and makes its energy depend on its thickness. So its figures are unreliable, and none is given as a value.", "The remaining notes are on the crystal's structure and ground state.", "The crystal lies 81 meV per atom above another structure of this formula, one built by analogy with a form of NiV₂O₆, in space group C2/c.", "Another structure of this formula, a measured one (COD 1522587) in space group C2/m, lies 68 meV per atom below the crystal."], "on_the_method": {"known_error": "None applies, since it gives no value."}}, "run_times": {"this_property": ["The learned potential PET-OMat, first guess at the structure, which DFT may not use (9 atoms): 10 s on 4 vCPUs (AMD EPYC).", "The learned potential PET-OMat, screening and relaxations of candidate slabs, 5 runs (at most 128 atoms): from 1.7 min (1 face) to 8.0 min (13 faces) on 16 vCPUs, summing to 17 min.", "r²SCAN single point, 12 runs: from 28 s (54 atoms, 12 k-points, cell with vacuum) to 7.3 min (90 atoms, 64 k-points, cell with vacuum) on 16 vCPUs (Intel Xeon), summing to 22 min.", "r²SCAN single point, 6 runs: from 12 s (9 atoms, 96 k-points) to 50 s (54 atoms, 6 k-points, cell with vacuum) on 4 vCPUs (Intel Xeon), summing to 2.0 min.", "r²SCAN relaxation in a fixed cell, 2 runs (6 k-points, cell with vacuum, 9 steps): 45 s (54 atoms) and 54 s (72 atoms) on 16 vCPUs (Intel Xeon).", "r²SCAN single point with band energies (72 atoms, 12 k-points, bands at 18 k-points, cell with vacuum): 68 s on 16 vCPUs (Intel Xeon).", "r²SCAN single point with band energies, 2 runs (9 atoms, bands at 1 k-point): 8 s (64 k-points) and 9 s (90 k-points) on 4 vCPUs (Intel Xeon).", "HSE06 single point with band energies (9 atoms, 90 k-points, bands at 4 k-points): 19 s on 16 vCPUs (Intel Xeon).", "HSE06 single point (54 atoms, 6 k-points, cell with vacuum): 2.1 min on 16 vCPUs (Intel Xeon).", "Together these used 12 vCPU-hours.", "These runs were for 5 cuts of its faces together."]}}